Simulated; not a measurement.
{"series": "Guests put into the same voids of amorphous MoN, in which only the guest changes", "guest": "Mo", "host": "amorphous MoN", "what": "One extra Mo atom, put in turn into each cell's roomiest void and the roomiest that lies 4.5 Å or more from that, and the lowest way that was found out of the place in which it comes to rest. That can be the site of a host atom, which it has pushed away. These are single hops, often uphill or with neighbours moving too, and not a path across the film.", "method": "Plane-wave PAW DFT in our DFT code, in neutral cells at the host's own lattice, with a Gaussian smearing of 0.1 eV and no vibrational terms. r²SCAN relaxed the atoms to about 0.025 eV/Å, and ran climbing-image elastic bands to 0.06, at the one k-point (¼, ¼, ¼) and without the program's default test that a top has only one unstable direction. Its energies are single points with a search for lower electronic states, on a shifted 2×2×2 mesh, with a smooth cutoff centred on 510 eV, and are extrapolated to no smearing. PBEsol and RPBE have the same structures, scaled to the host's volume in that functional, with no relaxation or search of their own, so a very low barrier can come out negative. They start from r²SCAN's state, or for a foreign guest from V to Ni afresh, with a moment on it.", "search": "The learned potential PET-MAD-S 1.6 let the guest fall, up to six times, to any lower state that it found within 2 Å or behind a barrier under 0.3 eV. It then pulled it in up to 16 directions until it rested in a well 2 Å or more away, and relaxed up to six of those paths. r²SCAN ran up to four of the lowest. From r²SCAN's start, another learned potential then made bands to up to 32 points around the guest, and r²SCAN ran up to three of the lowest. Where r²SCAN met a lower start, both searches proposed again from there, for up to six rounds in all. r²SCAN's lowest band from the last start that moves the guest 1.8 Å or more is given, with any that ends in a well preferred.", "definitions": "The solution energy is the cell's with the guest, less the host's and that of an atom of the guest's element. Where the host relaxed to a lower state once the guest was taken out, that state is the reference (host_settled_by_eV). The barrier is the path's top over its start, and the top over the element is the sum of those two. Any settling of the glass along the path counts in its top and end. Where the guest's resting place includes the chief moves of a still lower state, which the same cell reached once a guest was taken out in another run, that one is the reference (host_settled_in_another_run_by_eV). An element's reference is its crystal, relaxed in each functional: body-centred cubic Mo. A rate is (kT/h) exp(−barrier/kT), with that prefactor assumed, for a guest that is already at the start. It ignores the hop back, and so is no rate of diffusion. Neighbours lie within 0.45 Å of the sum of the two covalent radii. Charges and volumes are Bader's, and are null where the program warned of unstable basins at or beside the guest, and for Be, whose charges proved erratic. Moments are Hirshfeld's, and in a host that is otherwise no magnet a small one on the cell alone may be an artefact. atoms_near lists those within 3.6 Å of the guest, by their x, y and z from it in Å. band is at the one k-point, and gives each image's distance of the guest from its start in Å, and its energy in eV. Of the other bands, an unfinished one was usually stopped as too high, so its top is no saddle, and one to no well ends under 0.05 eV below its top. band's_warnings are the program's own codes. estimated_change_at_a_relaxed_volume_eV comes from the pressures and the bulk modulus, and isn't included in any value.", "lab_check": "This missed its check. It rests on three loose measurements of Cu's activation energy, with a mark of 25% on average. The last probably includes the energy of solution, and our mean top over the element is 58% under it. We found no value that we could use for amorphous Ta–N, Ta–Si–N, Ti–Si–N, W–N or a carbide. In 32 scored cases in metallic glasses the same barrier was on average 53% off, and too low in all. So these single hops' barriers and rates shouldn't be taken for those of long-range diffusion. No solution energy was checked.", "known_errors": "Sites differ, so in nitrides and carbides a case's mean solution energy has a standard error of about 0.24 eV (34% of its typical size), and its mean barrier one of 0.23 eV (18%). In other hosts those are 0.16 eV (26%) and 0.18 eV (16%). A missed path leaves a barrier too high, and a missed site leaves a solution energy too high and usually its barrier too low. A settling of the glass that no run exposed counts as binding, and leaves a solution energy too low. The later rounds of the search lowered the first round's top by over 0.1 eV in 161 of 791 voids. In 5% of hops the motion across the top is chiefly the host's, so the barrier of the guest's own step may differ. In 15 cases, a search twice as hard from another seed moved 90 solution energies by a mean of 0.24 eV (31% of their mean size): 22 down and 14 up by over 0.1 eV, and at worst by 2.0. It moved 88 barriers by a mean of 0.29 eV (22% of their mean size): 22 down and 24 up by over 0.1 eV, and at worst by 2.5. It moved those 15 cases' mean barriers by a mean of 0.16 eV (12% of their mean size). Going from the one k-point to the mesh moved 1309 barriers of voids and vacancies by a mean of 0.05 eV (5% of their mean size), and a 3×3×3 mesh then moved 16 voids' barriers by a mean of 0.02 eV (1% of their mean size). VASP's r²SCAN, on the same structures, differed from 23 barriers by a mean of 0.005 eV (0.5% of their mean size). The test of a top's order left 13 voids' barriers unchanged, 12 of them in metallic glasses. Three more, in trial cells of nitrides, gave no comparison, as the repeat found a lower start. No larger cell was tried.", "the_host": {"cells": "3 periodic cells with no surface, chosen from four or five for a low energy and no strong Bragg peak, though so small a cell can be partly ordered or demixed. Learned potentials quenched them from the melt (NEP89, under 1 GPa, at about 400 K/ps; PET-MAD-S 1.6 at about 200 K/ps), with springs to keep hot anions from pairing. The learned PET-MAD-S 1.6 annealed each briefly and kept whichever of 430 or more local disturbances, swaps of unlike atoms among them, lowered it, and r²SCAN relaxed it to about zero stress. Such a glass can still settle further, and a deposited film can be more porous, less pure or crystalline.", "atoms_in_a_cell": {"Mo": 56, "N": 56}, "in_r²SCAN_without_spin": {"density_g_cm3": 7.95, "one_cell's_rough_bulk_modulus_GPa": 240, "states_at_the_Fermi_level_per_eV_and_atom": 0.39, "mean_Bader_charges_e": {"Mo": 1.4, "N": -1.4}}}, "voids": [{"cell": 1, "top_over_the_element_eV": {"r²SCAN": 2.14, "PBEsol": 2.14, "RPBE": 2.31}, "in_r²SCAN": {"start's_distance_from_the_void_Å": 0.1, "at_the_start": {"neighbours": {"Mo": {"count": 8, "shortest_Å": 2.66, "mean_Å": 2.93}, "N": {"count": 6, "shortest_Å": 2.07, "mean_Å": 2.24}}, "charge_e": 1.41, "volume_Å³": 11.7, "moment_μB": 0.0}, "host_atoms_displaced_over_1_Å_at_the_start": {}, "rise_in_the_cell's_pressure_on_insertion_GPa": 0.75, "estimated_change_at_a_relaxed_volume_eV": {"solution_energy": -0.01, "barrier": -0.06}, "at_the_top": {"neighbours": {"Mo": {"count": 7, "shortest_Å": 2.61, "mean_Å": 2.98}, "N": {"count": 5, "shortest_Å": 1.98, "mean_Å": 2.08}}, "charge_e": 1.55, "volume_Å³": 11.9, "moment_μB": 0.0}, "moving_most_across_the_top": "N, 4.6 Å from the guest", "at_the_end": {"neighbours": {"Mo": {"count": 9, "shortest_Å": 2.71, "mean_Å": 3.01}, "N": {"count": 5, "shortest_Å": 2.01, "mean_Å": 2.1}}, "charge_e": 1.53, "volume_Å³": 11.7, "moment_μB": 0.0}, "jump_Å": 2.8, "neighbours_left_behind": 8, "other_atoms_that_moved_over_1_Å": ["Mo 2.3"], "band": [[0.0, 0.0], [0.2, 0.14], [0.2, 0.56], [0.3, 0.63], [0.6, 0.86], [1.0, 1.26], [1.5, 1.68], [1.8, 1.6], [1.9, 1.68], [2.4, 1.49], [2.8, 1.23]], "other_bands'_tops_eV": ["1.73", "1.82 (unfinished)", "2.15 (unfinished)", "2.30 (unfinished)", "2.98 (unfinished)", "3.57 (unfinished)"], "moved_with_spin": false, "rise_in_the_cell's_pressure_from_start_to_top_GPa": 1.18}}, {"cell": 1, "top_over_the_element_eV": {"r²SCAN": 0.98, "PBEsol": 0.74, "RPBE": 1.17}, "in_r²SCAN": {"start's_distance_from_the_void_Å": 1.7, "at_the_start": {"neighbours": {"Mo": {"count": 6, "shortest_Å": 2.64, "mean_Å": 2.79}, "N": {"count": 4, "shortest_Å": 2.02, "mean_Å": 2.11}}, "charge_e": 1.17, "volume_Å³": 14.1, "moment_μB": 0.0}, "host_atoms_displaced_over_1_Å_at_the_start": {}, "rise_in_the_cell's_pressure_on_insertion_GPa": 1.14, "estimated_change_at_a_relaxed_volume_eV": {"solution_energy": -0.02, "barrier": -0.02}, "at_the_top": {"neighbours": {"Mo": {"count": 6, "shortest_Å": 2.53, "mean_Å": 2.76}, "N": {"count": 3, "shortest_Å": 2.01, "mean_Å": 2.09}}, "charge_e": 1.02, "volume_Å³": 14.3, "moment_μB": 0.0}, "moving_most_across_the_top": "the guest", "at_the_end": {"neighbours": {"Mo": {"count": 7, "shortest_Å": 2.63, "mean_Å": 2.89}, "N": {"count": 3, "shortest_Å": 2.02, "mean_Å": 2.06}}, "charge_e": 0.93, "volume_Å³": 15.6, "moment_μB": 0.0}, "jump_Å": 2.07, "neighbours_left_behind": 5, "other_atoms_that_moved_over_1_Å": [], "band": [[0.0, 0.0], [0.2, 0.35], [0.5, 0.3], [0.8, 0.37], [1.1, 0.68], [1.5, 0.85], [1.9, 0.52], [2.1, 0.58]], "band's_warnings": ["neb_end_point"], "other_bands'_tops_eV": ["0.85", "0.95", "1.03", "1.03", "1.54"], "moved_with_spin": false, "rise_in_the_cell's_pressure_from_start_to_top_GPa": 0.35}}, {"cell": 2, "top_over_the_element_eV": {"r²SCAN": 1.73, "PBEsol": 1.18, "RPBE": 1.91}, "in_r²SCAN": {"start's_distance_from_the_void_Å": 0.2, "at_the_start": {"neighbours": {"Mo": {"count": 7, "shortest_Å": 2.67, "mean_Å": 2.86}, "N": {"count": 6, "shortest_Å": 2.01, "mean_Å": 2.14}}, "charge_e": 1.59, "volume_Å³": 10.8, "moment_μB": 0.0, "cell's_moment_μB": 0.3}, "host_atoms_displaced_over_1_Å_at_the_start": {}, "rise_in_the_cell's_pressure_on_insertion_GPa": 1.19, "estimated_change_at_a_relaxed_volume_eV": {"solution_energy": -0.02, "barrier": 0.0}, "at_the_top": {"neighbours": {"Mo": {"count": 6, "shortest_Å": 2.61, "mean_Å": 2.85}, "N": {"count": 6, "shortest_Å": 1.94, "mean_Å": 2.21}}, "charge_e": 1.52, "volume_Å³": 11.5, "moment_μB": 0.0}, "moving_most_across_the_top": "the guest", "at_the_end": {"neighbours": {"Mo": {"count": 8, "shortest_Å": 2.61, "mean_Å": 2.93}, "N": {"count": 4, "shortest_Å": 1.92, "mean_Å": 2.0}}, "charge_e": 1.36, "volume_Å³": 12.2, "moment_μB": 0.0}, "jump_Å": 2.35, "neighbours_left_behind": 7, "other_atoms_that_moved_over_1_Å": ["N 1.4"], "band": [[0.0, 0.0], [0.1, 0.16], [0.3, 0.59], [0.8, 1.6], [1.3, 1.64], [1.8, 1.4], [2.2, 1.03], [2.3, 1.07], [2.3, 0.96], [2.4, 0.68]], "other_bands'_tops_eV": ["1.64", "1.95 (unfinished)", "1.98 (unfinished)", "2.56 (unfinished)"], "moved_with_spin": false, "rise_in_the_cell's_pressure_from_start_to_top_GPa": -0.09}}, {"cell": 2, "took_the_site_of_a_host_atom": "Mo", "in_r²SCAN": {"start's_distance_from_the_void_Å": 1.5, "at_the_start": {"neighbours": {"Mo": {"count": 9, "shortest_Å": 2.65, "mean_Å": 3.08}, "N": {"count": 5, "shortest_Å": 1.94, "mean_Å": 2.12}}, "charge_e": 1.6, "volume_Å³": 11.7, "moment_μB": 0.0}, "host_atoms_displaced_over_1_Å_at_the_start": {"Mo": 2, "N": 2}, "estimated_change_at_a_relaxed_volume_eV": {"barrier": 0.0}, "at_the_top": {"neighbours": {"Mo": {"count": 7, "shortest_Å": 2.53, "mean_Å": 2.76}, "N": {"count": 4, "shortest_Å": 2.08, "mean_Å": 2.14}}, "charge_e": 1.11, "volume_Å³": 12.4, "moment_μB": 0.0}, "moving_most_across_the_top": "Mo, 2.5 Å from the guest", "at_the_end": {"neighbours": {"Mo": {"count": 8, "shortest_Å": 2.47, "mean_Å": 2.92}, "N": {"count": 4, "shortest_Å": 2.03, "mean_Å": 2.14}}, "charge_e": 1.08, "volume_Å³": 13.1, "moment_μB": 0.1, "cell's_moment_μB": 0.5}, "jump_Å": 2.53, "neighbours_left_behind": 9, "other_atoms_that_moved_over_1_Å": ["Mo 1.8", "N 1.5", "N 1.1"], "band": [[0.0, 0.0], [0.2, 0.59], [0.4, 0.39], [1.4, 1.14], [1.6, 1.46], [1.9, 1.03], [1.9, 1.01], [2.3, 1.35], [2.3, 1.1], [2.6, 1.43], [2.5, 1.24]], "band's_warnings": ["neb_end_point"], "other_bands'_tops_eV": ["1.55", "3.15", "1.86 (unfinished)"], "proposed_paths_that_gave_no_band": 1, "moved_with_spin": false, "rise_in_the_cell's_pressure_from_start_to_top_GPa": -0.08}}, {"cell": 3, "in_r²SCAN": {"start's_distance_from_the_void_Å": 0.4, "at_the_start": {"neighbours": {"Mo": {"count": 9, "shortest_Å": 2.57, "mean_Å": 3.02}, "N": {"count": 5, "shortest_Å": 2.1, "mean_Å": 2.17}}, "charge_e": 1.24, "volume_Å³": 13.3, "moment_μB": 0.0}, "host_atoms_displaced_over_1_Å_at_the_start": {}, "rise_in_the_cell's_pressure_on_insertion_GPa": 1.39, "estimated_change_at_a_relaxed_volume_eV": {"solution_energy": -0.04, "barrier": 0.04}, "at_the_top": {"neighbours": {"Mo": {"count": 8, "shortest_Å": 2.64, "mean_Å": 3.0}, "N": {"count": 5, "shortest_Å": 2.07, "mean_Å": 2.13}}, "charge_e": 1.41, "volume_Å³": 12.5, "moment_μB": 0.0}, "moving_most_across_the_top": "Mo, 2.7 Å from the guest", "at_the_end": {"neighbours": {"Mo": {"count": 8, "shortest_Å": 2.64, "mean_Å": 2.98}, "N": {"count": 4, "shortest_Å": 1.97, "mean_Å": 2.05}}, "charge_e": 1.39, "volume_Å³": 12.3, "moment_μB": 0.0}, "jump_Å": 2.08, "neighbours_left_behind": 7, "other_atoms_that_moved_over_1_Å": ["Mo 1.2"], "band": [[0.0, 0.0], [0.7, 0.4], [0.8, 0.42], [1.0, -0.2], [1.0, -0.46], [1.3, -0.08], [1.3, -0.07], [1.5, -0.38], [1.9, -0.64], [2.0, -0.39], [2.1, -0.42]], "band_ended_unconverged_with_forces_eV_Å": {"at_its_top": 0.01, "largest": 0.076}, "other_bands'_tops_eV": ["0.83", "0.93", "0.80 (unfinished)", "1.17 (unfinished)", "1.18 (unfinished)"], "moved_with_spin": false, "rise_in_the_cell's_pressure_from_start_to_top_GPa": -1.01}}, {"cell": 3, "doubts": ["Some of these results are doubtful; see the notes after them."], "host_settled_by_eV": {"r²SCAN": 0.12}, "in_r²SCAN": {"start's_distance_from_the_void_Å": 0.3, "at_the_start": {"neighbours": {"Mo": {"count": 9, "shortest_Å": 2.56, "mean_Å": 2.86}, "N": {"count": 4, "shortest_Å": 2.06, "mean_Å": 2.2}}, "charge_e": 0.96, "volume_Å³": 12.5, "moment_μB": 0.0}, "host_atoms_displaced_over_1_Å_at_the_start": {}, "rise_in_the_cell's_pressure_on_insertion_GPa": 0.71, "estimated_change_at_a_relaxed_volume_eV": {"solution_energy": -0.03, "barrier": -0.09}, "at_the_top": {"neighbours": {"Mo": {"count": 10, "shortest_Å": 2.75, "mean_Å": 3.02}, "N": {"count": 4, "shortest_Å": 1.94, "mean_Å": 2.08}}, "charge_e": 1.29, "volume_Å³": 12.4, "moment_μB": 0.0, "atoms_near": "N 0.82 0.24 -1.74; N 0.36 -1.82 0.89; N 1.88 0.34 0.95; N -1.91 0.97 -0.45; Mo 0.58 2.27 -1.43; Mo 0.78 1.59 2.11; Mo -1.20 0.53 -2.43; N -1.34 -1.61 -1.93; Mo -2.67 -0.90 -0.48; Mo -1.27 2.52 0.76; Mo -1.25 -1.53 2.37; N 0.63 2.98 0.59; Mo -0.42 -3.02 -0.65; Mo 1.86 -1.11 2.28; N -1.24 1.48 2.56; Mo 2.49 -2.17 -0.14; N -3.00 -0.69 1.53; Mo 0.48 -1.96 -2.86"}, "moving_most_across_the_top": "N, 2.1 Å from the guest", "at_the_end": {"neighbours": {"Mo": {"count": 7, "shortest_Å": 2.48, "mean_Å": 3.06}, "N": {"count": 4, "shortest_Å": 1.94, "mean_Å": 2.03}}, "charge_e": 1.47, "volume_Å³": 12.6, "moment_μB": 0.0}, "jump_Å": 1.92, "neighbours_left_behind": 5, "other_atoms_that_moved_over_1_Å": ["Mo 1.8", "N 1.2"], "band": [[0.0, 0.0], [0.1, 0.4], [0.3, 0.8], [0.3, 0.85], [0.5, 0.73], [1.1, -0.04], [1.1, -0.56], [1.2, -0.41], [1.0, 0.46], [1.3, 0.33], [1.9, 0.1]], "band's_warnings": ["neb_end_point"], "other_bands'_tops_eV": ["1.22 (unfinished)", "1.43 (unfinished)", "1.59 (unfinished)", "1.68 (unfinished)", "1.72 (unfinished)", "1.80 (unfinished)"], "moved_with_spin": false, "rise_in_the_cell's_pressure_from_start_to_top_GPa": 1.32}, "notes_on_the_results": {"doubts": ["Between its ends the band dips 0.6 eV below both, so the barrier isn't that of leaving the lowest state on the way."]}}], "run_times": ["a search for paths on the learned potential PET-MAD-S 1.6 (113 atoms): 7,750 s on 16 vCPUs (AMD EPYC).", "r²SCAN relaxations and elastic bands in our DFT code, for a guest in a void, 17 runs (112 to 113 atoms): 21 to 204 s each on one H200.", "searches for saddles and their ends with a learned potential, and not DFT, 8 runs (113 atoms): 130 to 202 s each on one shared H100.", "a search for paths on the learned potential PET-MAD-S 1.6, 3 runs (113 atoms): 3,524 to 3,924 s each on 4 vCPUs (AMD EPYC).", "searches for lower electronic states, and single points in r²SCAN, PBEsol and RPBE, in our DFT code, 9 runs (112 to 113 atoms): 28 to 125 s each on one H200.", "r²SCAN relaxation of an element's crystal in our DFT code (1 atoms): 9 s on 8 vCPUs (AMD EPYC).", "PBEsol relaxation of an element's crystal in our DFT code (1 atoms): 7 s on 8 vCPUs (AMD EPYC).", "RPBE relaxation of an element's crystal in our DFT code (1 atoms): 6 s on 8 vCPUs (AMD EPYC).", "searches for lower electronic states, and single points in r²SCAN, PBEsol and RPBE, in our DFT code (112 atoms): 51 s on one H100."]}